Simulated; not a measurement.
{"formula": "Rb4GeSiSe6", "space_group": "Cm", "property": "spin–orbit splittings at the band edges", "method": {"name": "r²SCAN with spin–orbit coupling", "program": "dft", "known_error": "In our tests on 11 semiconductors with no atom heavier than tellurium, r²SCAN's split-off energies were typically 5% under the measured ones (in Carrier and Wei, arXiv:cond-mat/0403409), while its gaps are usually too narrow, and its spin splittings have had only one test against measurement (Sakano et al., arXiv:1205.3005)."}, "notes": ["The bands, and so the gap, were made self-consistent with spin–orbit coupling, with no atom moved.", "Coordinates of k are in the reciprocal axes of the conventional cell.", "The remaining notes are on the crystal's structure and ground state.", "The gap in r²SCAN+rVV10 is typically 20 to 30% too narrow, by our tests."], "structure": {"cell": {"a": 13.694, "b": 7.091, "c": 9.894, "beta": 124.21}, "sites": [["Rb", "2a", 0, 0, 0], ["Rb", "2a", 0.1716, 0, 0.7337], ["Rb", "2a", 0.3894, 0, 0.547], ["Rb", "2a", 0.7789, 0, 0.1855], ["Ge", "2a", 0.7027, 0, 0.5525], ["Si", "2a", 0.466, 0, 0.1831], ["Se", "2a", 0.2881, 0, 0.1399], ["Se", "2a", 0.4739, 0, 0.9649], ["Se", "2a", 0.6939, 0, 0.7772], ["Se", "2a", 0.8852, 0, 0.5928], ["Se", "4b", 0.0798, 0.2519, 0.3615]], "relaxed_in": "r²SCAN+rVV10", "starting_structure": "a calculated one from the Open Quantum Materials Database"}, "values": {"r²SCAN_gap_without_the_coupling_eV": 1.99, "r²SCAN_gap_with_the_coupling_eV": 1.98, "valence_top_at": "Γ", "conduction_bottom_at": "zone-boundary point k = (1, 0, −0.5)", "valence_spin_splitting_meV": 0, "valence_spin_splitting_coefficient_α_eV_Å": "under 0.05", "conduction_spin_splitting_meV": 0, "conduction_spin_splitting_coefficient_α_eV_Å": "under 0.05"}, "ground_state": {"method": "r²SCAN+rVV10", "program": "dft", "energy_above_hull_meV_per_atom": 1, "magnetic_order": "none"}, "notes_on_the_results": {"notes": ["Without the coupling, neither edge is a threefold level that lies clear of the other bands, so no split-off energy is given.", "Spins at the valence edge: the band's two branches lie within 1 meV of each other. Near Γ they have no splitting that is linear in k, or one with a coefficient under 0.05 eV Å. The fit gives about 0.034, which is too small to be resolved here.", "Spins at the conduction edge: the band's two branches lie within 1 meV of each other. Near the zone-boundary point k = (1, 0, −0.5) they have no splitting that is linear in k, or one with a coefficient under 0.05 eV Å. The fit gives about 0.017, which is too small to be resolved here.", "The remaining notes are on the crystal's structure and ground state.", "The crystal's relaxation began in space group P1 with 12 atoms in the primitive cell, and ended within 0.03 Å of the higher symmetry of space group Cm."]}, "run_times": {"this_property": ["r²SCAN single point (12 atoms, 36 k-points): 21 s on 4 vCPUs (AMD EPYC).", "r²SCAN single point (12 atoms, 120 k-points): 21 s on 16 vCPUs (AMD EPYC).", "r²SCAN single point with band energies, 3 runs (12 atoms, 36 k-points): from 12 s (bands at 30 k-points) to 24 s (bands at 105 k-points) on 16 vCPUs (AMD EPYC), summing to 50 s.", "r²SCAN+SOC single point with band energies (12 atoms, 36 k-points, with a search for the band edges over many further k-points): 98 s on 16 vCPUs (AMD EPYC).", "Together these used 46 vCPU-minutes."]}}